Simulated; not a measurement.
{"formula": "PdZn2", "space_group": "Cmcm", "property": "plasma frequency and Fermi velocity", "method": {"name": "r²SCAN", "program": "The DFT code and BoltzTraP2 26.3.1", "known_error": "In our tests on 28 metals, its plasma frequencies missed the measured ones by 13% in the median and were mostly too high, most of all in the magnets Fe and FeSn, at 1.7 and 2.6 times the measured."}, "notes": ["BoltzTraP2 interpolated the bands from 7600 irreducible k-points. The sums over the Fermi surface are at 300 K, without spin–orbit coupling. The plasma frequency is Drude's, unscreened. All electrons are taken to have one mean free path λ, which isn't calculated. Correlations that make electrons heavier are left out."], "caution": "The crystal's structure or ground state is in some doubt; see the notes after the results.", "structure": {"cell": {"a": 3.515, "b": 12.197, "c": 3.904}, "sites": [["Pd", "4c", 0, 0.0915, 0.25], ["Zn", "4c", 0, 0.4234, 0.25], ["Zn", "4c", 0, 0.7548, 0.25]], "relaxed_in": "r²SCAN", "starting_structure": "a calculated one from the Open Quantum Materials Database"}, "values": {"plasma_frequency_eV": 7.0, "rms_fermi_velocity_1e5_m_per_s": 10.7, "resistivity_times_mean_free_path_1e-16_ohm_m2": 11.0, "lowest_plasma_frequency_eV": 6.01, "highest_plasma_frequency_eV": 8.02, "resistivity_times_mean_free_path_along_best_axis_1e-16_ohm_m2": 8.51, "resistivity_times_mean_free_path_along_worst_axis_1e-16_ohm_m2": 14.6}, "ground_state": {"method": "r²SCAN", "program": "dft", "energy_above_hull_meV_per_atom": 2, "magnetic_order": "none"}, "notes_on_the_results": {"notes": ["The plasma frequency is 8.02 eV along a, 6.82 along c and 6.01 along b, with a root mean square of 7.00. On their own k-mesh, these sums have 0.23 states per eV and atom at the Fermi level.", "The resistivity times λ is 8.51 × 10⁻¹⁶ Ω m² along a, 11.7 along c and 14.6 along b, with a harmonic mean of 11.0.", "The remaining notes are on the crystal's structure and ground state.", "The crystal's relaxation moved far from the starting structure."]}, "run_times": {"this_property": ["r²SCAN single point with band energies, 5 runs (6 atoms, 576 k-points): from 22 s (bands at 168 k-points) to 37 s (bands at 320 k-points) on 4 vCPUs (Intel Xeon), summing to 2.4 min.", "r²SCAN single point with band energies, 8 runs (6 atoms, 576 k-points): from 8 s (bands at 399 k-points) to 24 s (bands at 1,900 k-points) on 16 vCPUs (Intel Xeon), summing to 2.3 min.", "BoltzTraP2, band interpolation and Boltzmann transport, 4 runs (6 atoms, 4 bands): from 10 s (168 irreducible k-points) to 45 s (2,717 irreducible k-points) on 4 vCPUs (Intel Xeon), summing to 78 s.", "BoltzTraP2, band interpolation and Boltzmann transport (6 atoms, 4 bands, 7,600 irreducible k-points): 3.4 min on 32 vCPUs (AMD EPYC).", "Together these used 2.7 vCPU-hours."]}}